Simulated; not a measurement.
{"formula": "Ti6RhBi2", "space_group": "P-62m", "property": "magnetic ordering temperature, exchange couplings and magnons", "method": {"name": "r²SCAN linear response, with a classical Monte Carlo", "program": "The DFT code and UppASD 6.0.2"}, "notes": ["The spins are turned slightly, with all the electrons free to relax, and the energy is mapped on E = −Σ J e·e over pairs of unit vectors, so a positive J favours parallel spins.", "The response is on a k-mesh of 245 points, with 192 empty bands and a smearing of 0.1 eV.", "The model leaves out anisotropy, which can hold a collinear order against a small gain.", "The Curie–Weiss temperature is much rougher than an ordering temperature, and can have the wrong sign where couplings compete.", "A coupling's neighbours are the number of such pairs that an atom of its first site has, on average.", "An element's sites are numbered as they come in the structure.", "The values leave out spin–orbit coupling."], "caution": "Some of these results are doubtful; see the notes after them.", "structure": {"cell": {"a": 7.482, "c": 3.506}, "sites": [["Ti", "3f", 0.3869, 0, 0], ["Ti", "3g", 0.7577, 0, 0.5], ["Rh", "1a", 0, 0, 0], ["Bi", "2d", "1/3", "2/3", 0.5]], "relaxed_in": "r²SCAN", "starting_structure": "a calculated one from the Open Quantum Materials Database"}, "values": {"neel_temperature_K": null, "mean_field_temperature_K": null, "curie_weiss_temperature_K": -371, "model_keeps_the_order": false, "magnon_bandwidth_meV": null, "mean_spins_with_what_they_induce_μB": {"Ti1": 0.64}, "chief_couplings": [{"pair": "Ti1–Ti1", "distance_Å": 3.51, "neighbours": 2, "spins": "opposed", "J_meV": -23.9}, {"pair": "Ti1–Ti1", "distance_Å": 4.02, "neighbours": 4, "spins": "67% opposed", "J_meV": {"from": -11.6, "to": -8.4}}, {"pair": "Ti1–Ti1", "distance_Å": 5.01, "neighbours": 0.667, "spins": "parallel", "J_meV": 5.7}, {"pair": "Ti1–Ti1", "distance_Å": 5.01, "neighbours": 1.33, "spins": "opposed", "J_meV": 0.4}, {"pair": "Ti1–Ti1", "distance_Å": 5.33, "neighbours": 8, "spins": "33% opposed", "J_meV": -1.0}, {"pair": "Ti1–Ti1", "distance_Å": 6.12, "neighbours": 2.67, "spins": "parallel", "J_meV": 2.0}, {"pair": "Ti1–Ti1", "distance_Å": 6.12, "neighbours": 1.33, "spins": "opposed", "J_meV": 1.2}, {"pair": "Ti1–Ti1", "distance_Å": 8.08, "neighbours": 8, "spins": "67% opposed", "J_meV": {"from": -0.6, "to": -0.3}}]}, "ground_state": {"method": "r²SCAN", "program": "dft", "energy_above_hull_meV_per_atom": 83, "magnetic_order": "antiferromagnetic"}, "notes_on_the_results": {"notes": ["With all its spins parallel, the crystal lies 20 meV per spin above this order in r²SCAN, which is far less than in the model. So its spins don't follow the model, and none of these values can be relied on.", "In this calculation it is a metal.", "All of one atom's couplings add up to: Ti1 +71.5 meV. In such a sum each counts as positive where it favours this order. The model fades them out between 7 and 14 Å, and each sum is of the faded ones, though the chief couplings are given whole. Pairs that the crystal's symmetry relates have different couplings in this order, which no Heisenberg model on a rigid lattice would give. One cause may be that the order strains the cell, so that the pairs' lengths differ from those listed by up to 0.02 Å. The couplings are therefore averaged, and then add up to: Ti1 +60.4 meV. In the model, parallel spins lie 78 meV per spin above this order, with the structure held.", "Cooled in UppASD, the model ends in a spiral or canted state, 3.8 meV per spin below this order. That gain is 11.2% of the cooled state's energy. In that state the Ti1–Ti1 pairs at 4.02 Å that are parallel in this order have a mean cosine of −0.50, and the Ti1–Ti1 pairs at 4.02 Å that are opposed in this order have a mean cosine of −0.50. That is for the averaged couplings. With those that were calculated, a small turn lowers this order's energy.", "In a classical Monte Carlo (UppASD) the cooled state orders at 126 K, against 263 K in mean field. Since that state isn't the collinear order that was calculated, neither of its temperatures is given as a value. Couplings from small turns may not hold so far from the calculated order, so they suggest only that turning some spins would lower it. Moments this small change their size as they turn, which the model leaves out, so the temperatures may be wrong by a factor of two or more.", "The remaining notes are on the crystal's structure and ground state.", "Only some starts reach its moments, and DFT often gives such a metal moments that the real one lacks, so this one's may not be real.", "In its magnetic order, a distortion shifts atoms by up to 0.02 Å, which is averaged out in the structure that is given."]}, "run_times": {"this_property": ["r²SCAN single point (18 atoms, 48 k-points, spin-polarised, light settings): 44 s on 4 vCPUs (AMD EPYC).", "r²SCAN single point with exchange couplings (18 atoms, 245 k-points, spin-polarised): 75 min on 16 vCPUs (AMD EPYC).", "UppASD, classical Heisenberg Monte Carlo temperature scan with the model's ground state (6 spins and 630 couplings per cell, supercells of some thousands of spins): 29 s on 16 vCPUs (AMD EPYC).", "Together these used 20 vCPU-hours."]}}